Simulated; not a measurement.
{"formula": "CuPt2RhO6", "space_group": "Cmmm", "property": "electric field gradients and quadrupole couplings", "method": {"name": "r²SCAN+U (U = 3 eV on Cu)", "program": "dft", "known_error": "In our tests on 74 crystals, none a known magnet or with a U, 83 quadrupole couplings lay typically 10% from the measured ones, but small ones can be far off, and in four salts with nearly degenerate d orbitals Fe's Mössbauer splittings were mostly 1.6 to 3 times too large."}, "notes": ["The gradients are for atoms at rest. Vzz is the tensor's principal value of largest size. A coupling is the size of eQVzz/h, for the isotope's tabulated quadrupole moment Q (Stone, IAEA, INDC(NDS)-0833, 2021). A site's number counts its element's sites in the structure's order.", "Spin–orbit coupling is left out, which can move the gradients at and beside Pt. In our tests it moved some heavy elements' by next to nothing, and Bi's in Bi₂Se₃ by over half.", "The gradients are those of the magnetic state, whose order, uneven filling of the orbitals or slight distortion can give a site a gradient or an asymmetry that the structure's symmetry forbids. Where it makes a site's atoms differ, the largest is given. An NQR line leaves out the hyperfine field of that order, which would split it.", "The remaining notes are on the crystal's structure and ground state.", "The magnetic orders were compared without spin–orbit coupling, which is strong on Rh, and can change which is lowest.", "r²SCAN+U can choose the wrong magnetic order, or give one to a crystal that really has none."], "caution": "Some of these results are doubtful; see the notes after them.", "structure": {"cell": {"a": 7.116, "b": 10.037, "c": 3.109}, "sites": [["Cu", "2a", 0, 0, 0], ["Pt", "4f", 0.25, 0.25, 0.5], ["Rh", "2b", 0.5, 0, 0], ["O", "4j", 0, 0.1449, 0.5], ["O", "8p", 0.2002, 0.3699, 0]], "relaxed_in": "r²SCAN+U (U = 3 eV on Cu)", "starting_structure": "a calculated one from the Open Quantum Materials Database"}, "values": {"sites": {"Cu": {"Vzz_1e21_V_per_m2": -16.6, "asymmetry": 0.13, "Vzz_axis": "along a", "isotope": "63Cu", "quadrupole_coupling_size_MHz": 88.4, "highest_NQR_line_MHz": 44.3}, "Pt": {"Vzz_1e21_V_per_m2": null}, "Rh": {"Vzz_1e21_V_per_m2": null}, "O1": {"Vzz_1e21_V_per_m2": -10.3, "asymmetry": 0.54, "isotope": "17O", "quadrupole_coupling_size_MHz": 6.4, "highest_NQR_line_MHz": 1.83}, "O2": {"Vzz_1e21_V_per_m2": -11.2, "asymmetry": 0.28, "isotope": "17O", "quadrupole_coupling_size_MHz": 6.93, "highest_NQR_line_MHz": 2.05}}}, "ground_state": {"method": "r²SCAN+U", "program": "dft", "energy_above_hull_meV_per_atom": 81, "magnetic_order": "ferromagnetic", "kind_of_order_is_decided_in_this_method": false}, "notes_on_the_results": {"notes": ["In 10²¹ V/m², Vzz comes out as −6.71 (asymmetry 0.26) at Pt. That isn't given as a value, since it's what is left of large parts that cancel, on which our codes have disagreed.", "In 10²¹ V/m², Vzz comes out as +2.56 (asymmetry 0.99) at Rh. That isn't given as a value, since it changes much with the k-points.", "By Löwdin's projections, Cu's d orbitals hold 9.37 electrons, and dxy + dx²−y² − (dxz + dyz)/2 − dz² is −0.57, with z along the axis of Vzz. These counts move charge from anions to cations, so they compare only between sites with like neighbours, and to about 0.03 electron. A positive imbalance makes Vzz more positive, but uneven p orbitals, which aren't counted, often outweigh it.", "At O1 and O2, a coarser mesh of k-points may change the gradient by up to a quarter, or by 0.04 × 10²¹ V/m² where it is small.", "Where the asymmetry is near 1, Vzz's sign and axis say little.", "The remaining notes are on the crystal's structure and ground state.", "The magnetic order is undecided, since the lowest states are too close to rank with confidence.", "The electrons with a U may settle in several states, and this is the lowest that a search found in this cell.", "The crystal comes out as a metal with its U, which suits insulators: a U favours moments, and an order of charges or orbitals that would open a gap can be missed."]}, "run_times": {"this_property": ["r²SCAN+U single point with electric field gradients, 2 runs (10 atoms, spin-polarised): 66 s (1,620 k-points) and 93 s (3,328 k-points) on 16 vCPUs (AMD EPYC).", "r²SCAN+U single point (10 atoms, 768 k-points, spin-polarised): 35 s on 16 vCPUs (AMD EPYC).", "Together these used 52 vCPU-minutes."]}}